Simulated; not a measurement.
{"formula": "Ca4SbBr5", "space_group": "C2/m", "property": "electric field gradients and quadrupole couplings", "method": {"name": "r²SCAN+rVV10", "program": "dft", "known_error": "In our tests on 74 crystals, 83 quadrupole couplings of various elements lay typically 10% from the measured ones, and within 25% four times in five, though small ones can be far off."}, "notes": ["The gradients are for atoms at rest. Vzz is the tensor's principal value of largest size. A coupling is the size of eQVzz/h, for the isotope's tabulated quadrupole moment Q (Stone, IAEA, INDC(NDS)-0833, 2021). A site's number counts its element's sites in the structure's order.", "Spin–orbit coupling is left out, which can move the gradients at and beside Sb. In our tests it moved some heavy elements' by next to nothing, and Bi's in Bi₂Se₃ by over half.", "The remaining notes are on the crystal's structure and ground state.", "The gap of a halide in r²SCAN+rVV10 is typically 25 to 35% too narrow, by our tests."], "structure": {"cell": {"a": 18.497, "b": 4.33, "c": 8.466, "beta": 106.35}, "sites": [["Ca", "4i", 0.1704, 0, 0.1151], ["Ca", "4i", 0.495, 0, 0.7476], ["Sb", "2a", 0, 0, 0], ["Br", "2c", 0, 0, 0.5], ["Br", "4i", 0.3317, 0, 0.138], ["Br", "4i", 0.3283, 0, 0.6557]], "relaxed_in": "r²SCAN+rVV10", "starting_structure": "a calculated one from the Alexandria database"}, "values": {"sites": {"Ca1": {"Vzz_1e21_V_per_m2": -1.57, "asymmetry": 0.46, "isotope": "43Ca", "quadrupole_coupling_size_MHz": 1.55, "highest_NQR_line_MHz": 0.325}, "Ca2": {"Vzz_1e21_V_per_m2": 1.71, "asymmetry": 0.71, "isotope": "43Ca", "quadrupole_coupling_size_MHz": 1.68, "highest_NQR_line_MHz": 0.341}, "Sb": {"Vzz_1e21_V_per_m2": -2.74, "asymmetry": 0.52, "isotope": "121Sb", "quadrupole_coupling_size_MHz": 36.0, "highest_NQR_line_MHz": 10.3}, "Br1": {"Vzz_1e21_V_per_m2": -12.2, "asymmetry": 0.74, "Vzz_axis": "at 90° to its shortest bond (to Ca)", "isotope": "79Br", "quadrupole_coupling_size_MHz": 91.2, "highest_NQR_line_MHz": 49.6}, "Br2": {"Vzz_1e21_V_per_m2": 3.91, "asymmetry": 0.2, "Vzz_axis": "towards a neighbouring Ca", "isotope": "79Br", "quadrupole_coupling_size_MHz": 29.2, "highest_NQR_line_MHz": 14.7}, "Br3": {"Vzz_1e21_V_per_m2": -3.75, "asymmetry": 0.4, "Vzz_axis": "at 63° to its shortest bond (to Ca)", "isotope": "79Br", "quadrupole_coupling_size_MHz": 28.0, "highest_NQR_line_MHz": 14.4}}}, "ground_state": {"method": "r²SCAN+rVV10", "program": "dft", "energy_above_hull_meV_per_atom": 15, "magnetic_order": "none"}, "notes_on_the_results": {"notes": ["By Löwdin's projections, Br1's p orbital along the axis of Vzz holds 1.91 electrons, and the two across it 1.81 each on average; Br2's p orbital along the axis of Vzz holds 1.81 electrons, and the two across it 1.85 each on average; Br3's p orbital along the axis of Vzz holds 1.85 electrons, and the two across it 1.83 each on average. These counts move charge from anions to cations, so they compare only between sites with like neighbours, and to about 0.03 electron. In our tests an imbalance of under 0.2 electron followed the gradient poorly."]}, "run_times": {"this_property": ["r²SCAN+rVV10 single point with electric field gradients (10 atoms, 135 k-points): 10 s on 16 vCPUs (Intel Xeon).", "r²SCAN+rVV10 single point (10 atoms, 135 k-points): 5 s on 16 vCPUs (AMD EPYC).", "Together these used 4.0 vCPU-minutes."]}}